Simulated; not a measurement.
{"formula": "Zn4B6O13", "space_group": "I-43m", "property": "doping limits", "method": {"name": "r²SCAN supercells of the charged native defects, at one k-point, corrected for their size, and set against HSE06's band edges", "program": "VASP 6.6.1, with our DFT code for the band edges and the permittivity, and pydefect 0.10.1 for the correction", "known_error": "Where two crystals' limits differed by 0.75 eV or more, the one with the lower value had reached the higher measured carrier density in 26 of 26 p-type pairs, mostly against three oxides, and 36 of 47 n-type ones, and in wide gaps the limits can be too hopeful by 0.7 eV or more."}, "notes": ["The limits are from vacancies of Zn, B and O; interstitial Zn, B and O; the antisites O on Zn, O on B, Zn on O, B on O, B on Zn and Zn on B. Net charges are in brackets, with any spin. With its electrons paired, each is taken at its usual charges, or, if it has none, at growing charges of both signs, up to one that is too great for it, and beyond 4 only as far as its ions' full charges lead. Unpaired electrons are tried where one of those states has a level for them. A listed state needn't be the defect's stable one anywhere in the gap, and at a high charge may include carriers that the host traps beside it. The supercell has 92 atoms, and its images lie 10.6 Å apart. There, at one mean-value k-point, away from Γ, VASP relaxed 91 defect structures with PBEsol, and then, with r²SCAN, each defect's best at each charge that it held. A relaxation stops, often at its first step in the second functional, once it is predicted to gain under 4 meV more in the first or 8 meV in the second, and that gain is counted. One that runs out of steps may have up to 50 meV left. The size correction (after Kumagai and Oba) uses a static permittivity of 7.3.", "A limit is the Fermi level at which the first of these native defects costs nothing, and says nothing of whether a dopant dissolves or is shallow.", "The remaining notes are on the crystal's structure and ground state.", "The gap in r²SCAN is typically 20 to 30% too narrow, by our tests."], "caution": "Some of these results are doubtful; see the notes after them.", "values": {"host_band_gap_eV": 5.48, "p_type_limit_above_valence_band_eV": 1.08, "n_type_limit_below_conduction_band_eV": 0.3, "growth_for_these_limits": "the best for each doping", "are_only_lower_bounds": true}, "structure": {"cell": {"a": 7.462}, "sites": [["Zn", "8c", 0.1527, 0.1527, 0.1527], ["B", "12d", 0.25, 0.5, 0], ["O", "2a", 0, 0, 0], ["O", "24g", 0.14, 0.14, 0.4151]], "relaxed_in": "r²SCAN", "starting_structure": "a measured one from the Crystallography Open Database"}, "ground_state": {"method": "r²SCAN", "program": "our DFT code", "energy_above_hull_meV_per_atom": 0, "magnetic_order": "none"}, "notes_on_the_results": {"notes": ["Aligned by the mean electrostatic potential, HSE06's valence-band top lies 0.92 eV below r²SCAN's, and its conduction-band bottom 0.46 eV above r²SCAN's, whose gap is 4.10 eV with the supercell's settings. The chemical potentials are bounded by the crystal's competing phases, calculated in our DFT code with r²SCAN at 0 K, and by O₂ at 1000 K and 1 bar, with free energies from CODATA and the NIST-JANAF tables. Any lower form of its own formula is ignored.", "p-type limit: 1.08 eV, counted from the valence-band top into the gap. With the Fermi level there, the O vacancy (2+) costs nothing. This is in the growth that favours p-type doping most, with chemical potentials, counted from the elements at 0 K, of −2.17 eV for Zn, −5.02 eV for B and −1.10 eV for O, in equilibrium with O₂ gas at 1000 K and 1 bar and solid ZnO from the Materials Project.", "In that growth, with the Fermi level at the valence-band top, the formation energies, in the order in which the donors would pin it, are −2.17 eV for the O vacancy (2+), −1.20 eV for interstitial Zn (2+), −0.37 eV for B on Zn (+), −0.79 eV for interstitial B (3+), −0.99 eV for Zn on O (4+), −0.76 eV for B on O (5+), 0.78 eV for Zn on O (3+, spin 1/2), 1.37 eV for B on O (4+, spin 1/2), 1.65 eV for Zn on O (2+), 3.38 eV for B on O (3+), 1.68 eV for the O vacancy (+, spin 1/2), 1.96 eV for interstitial Zn (+, spin 1/2), 4.13 eV for O on Zn (2+), 6.24 eV for O on B (3+), 5.99 eV for O on B (2+, spin 1/2), 6.37 eV for B on O (2+, spin 1/2), 4.49 eV for O on Zn (+, spin 1/2), 4.63 eV for Zn on O (+, spin 1/2), 6.97 eV for O on B (+) and 9.14 eV for B on O (+). Where a defect costs more at a greater charge, by these energies it never takes that charge with the Fermi level in the gap. For a lower form of interstitial B (3+) and a lower form of B on O (3+) there is only a rough estimate from PBEsol, by which each would pin the Fermi level later. Around the O vacancy (2+), its 2 nearest B (at first 1.47 Å away) move about 0.4 Å outwards.", "n-type limit: 0.30 eV, counted from the conduction-band bottom into the gap. With the Fermi level there, the Zn vacancy (2−) costs nothing. This is in the growth that favours n-type doping most, with chemical potentials, counted from the elements at 0 K, of 0.00 eV for Zn, −0.94 eV for B and −3.65 eV for O, in equilibrium with elemental Zn and solid ZnB₄O₇ from the Materials Project.", "In that growth, with the Fermi level at the conduction-band bottom, the formation energies, in the order in which the acceptors would pin it, are −0.61 eV for the Zn vacancy (2−), 3.19 eV for O on Zn (4−), 2.86 eV for the B vacancy (3−), 2.92 eV for B on O (3−), 1.97 eV for interstitial O (2−), 2.13 eV for B on O (2−, spin 1/2), 3.49 eV for O on Zn (3−, spin 1/2), 3.29 eV for Zn on O (2−), 2.04 eV for Zn on B (−), 5.02 eV for the B vacancy (2−, spin 1/2), 5.06 eV for O on Zn (2−), 2.78 eV for B on O (−, spin 1), 2.79 eV for the Zn vacancy (−, spin 1/2), 8.64 eV for O on B (3−), 3.07 eV for Zn on O (−, spin 1/2), 3.26 eV for interstitial O (−, spin 1/2), 10.03 eV for O on B (2−, spin 1/2), 7.42 eV for O on Zn (−, spin 1/2) and 11.97 eV for O on B (−). Where a defect costs more at a greater charge, by these energies it never takes that charge with the Fermi level in the gap. For O on B (5−) there is only a rough estimate from PBEsol, by which it would pin the Fermi level later. Around the Zn vacancy (2−), its 4 nearest O (at first 1.97 Å away) move by up to 0.3 Å outwards.", "HSE06 often falls short in a gap this wide. DD-RSH-CAM, a hybrid whose exact exchange follows the crystal's screening in r²SCAN, puts the band edges 7.6 eV apart, by our DFT code and without spin–orbit coupling. In oxides that is often 0.5 eV or more too wide. With its edges in place of HSE06's, the same defects would give a p-type limit of 2.64 eV and an n-type limit of 0.86 eV. That can't be trusted across so large a difference, but the limits from HSE06 are probably too hopeful.", "O on Zn (4+), O on Zn (3+) and B on Zn (2+) are left out, since each doesn't hold that charge here, and takes electrons from the valence band or from distant atoms. Zn on O (4−) and Zn on O (3−) are left out, since each doesn't hold that charge here, and gives electrons to the conduction band or to distant atoms. Whether a defect holds a charge was tested only in PBEsol or r²SCAN, so a state that is left out might be held with the Fermi level between r²SCAN's band edge and HSE06's. The n-type limit lies beyond r²SCAN's own band edge, so such a state could pin the Fermi level sooner."]}, "run_times": {"this_property": ["Our DFT code, r²SCAN single point (23 atoms, 4×4×4 k-mesh): 10 s on 4 vCPUs (AMD EPYC).", "Our DFT code, HSE06 single point with band energies (23 atoms, 3×3×3 k-mesh, bands at 1 k-point): 18 s on 16 vCPUs (AMD EPYC).", "Our DFT code, r²SCAN single point with band energies (23 atoms, 5×5×5 k-mesh, bands at 4 k-points): 12 s on 4 vCPUs (AMD EPYC).", "Our DFT code, r²SCAN DFPT Γ-point phonons, permittivity and Born charges with their ground state (23 atoms, 4×4×4 k-mesh, further k-points of its own for the field's response): 81 s on 4 vCPUs (AMD EPYC 9R45).", "pydefect, finite-size charge corrections, 131 runs: 2 to 5 s each on 4 vCPUs, summing to 5.6 min.", "Our DFT code, r²SCAN DFPT permittivity and Born charges with their ground state (23 atoms, 4×4×4 k-mesh, further k-points of its own for the field's response): 8 s on 16 vCPUs (AMD EPYC).", "Our DFT code, RPA@r²SCAN dielectric matrix at one q-point with its ground state (23 atoms, 2×2×2 k-mesh, 867 empty bands, 150 eV screening cutoff): 25 s on 16 vCPUs (Intel Xeon).", "Our DFT code, DD-RSH-CAM single point (23 atoms, 3×3×3 k-mesh): 27 s on 16 vCPUs (Intel Xeon).", "Our DFT code, DD-RSH-CAM's screened stand-in single point with band energies (23 atoms, 3×3×3 k-mesh, bands at 1 k-point): 31 s on 16 vCPUs (Intel Xeon).", "Its runs, timed or not, include those on the perfect crystal, and any on an element, but not those behind its hull of competing phases."]}}